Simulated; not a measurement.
{"formula": "Pa2O3Br4", "space_group": "C2/m", "property": "orbital make-up of the electronic states", "method": {"name": "r²SCAN+rVV10, with Löwdin's projections of the states", "program": "our DFT code", "known_error": "In our tests on 61 crystals, our DFT code and VASP agreed within 0.05 eV on a centre and 1 point on a share nine times in ten, but another choice of orbitals often changes a share by 10 to 60% of itself, and typically moves a centre by 0.1 eV, or by 0.3 for an early metal's d and 0.7 for a metal's p."}, "notes": ["Our DFT code projects the states on free atoms' orbitals, made orthogonal by Löwdin's method, and our own script averages over energy, so counts and shares are approximate.", "A shell's centre is the mean energy of the middle 80% of its filled states, over all its element's atoms, and its marks are the means around their 10% and 90% points. Its count includes its share of the bonds, so a formally empty shell has one too.", "What a shell has below the lowest energy that is counted, as in the 2s bands of N, O and F, is left out, so its count can be short.", "Energies are from the valence-band top, and states are counted down to −12 eV. A shell may have gaps between its marks, so its centre is a mean and needn't be a level. Weight in a distant band can pull a mark far out, and the centre too.", "In reality the 5f states of Pa are much changed by spin–orbit coupling and by correlation, which are left out, so their figures are only a rough guide.", "The shares of the highest filled and the lowest empty state are means over any states that are degenerate with them. Those within 0.3 eV can differ, since a flatter band nearby can outweigh that state.", "The rest of the states lies in shells that aren't named, such as most elements' outer s, or in no orbital, as between the atoms. Most metals' empty p shells aren't projected on, so their neighbours' counts and shares take in part of that weight.", "The d shell of Pa is wide enough to take in part of the neighbours' states, so its weight in the filled states can be too high.", "These states are calculated without spin–orbit coupling, which would split Br 4p.", "The remaining notes are on the crystal's structure and ground state.", "Few compounds of Pa have been made, so a missing competing phase is likelier than usual.", "Where empty 5f levels set the gap, that in r²SCAN+rVV10 can be far narrower than a hybrid functional's, and we haven't tested it against measurement.", "With spin–orbit coupling a gap in r²SCAN+rVV10 is usually too narrow, so it needn't be nearer the real one than the gap without."], "structure": {"cell": {"a": 13.964, "b": 4.014, "c": 7.705, "beta": 108.08}, "sites": [["Pa", "4i", 0.0826, 0, 0.8147], ["O", "2a", 0, 0, 0], ["O", "4i", 0.4381, 0, 0.2502], ["Br", "4i", 0.1166, 0, 0.4545], ["Br", "4i", 0.3023, 0, 0.8607]], "relaxed_in": "r²SCAN+rVV10", "starting_structure": "a calculated one from the Alexandria database"}, "values": {"filled_shells": {"Pa 6d": {"electrons_per_atom": 1.7, "centre_eV": -3.56, "lower_mark_eV": -4.9, "upper_mark_eV": -1.6}, "Pa 5f": {"electrons_per_atom": 1.5, "centre_eV": -2.46, "lower_mark_eV": -4.0, "upper_mark_eV": -0.8}, "O 2p": {"electrons_per_atom": 4.4, "centre_eV": -3.32, "lower_mark_eV": -4.8, "upper_mark_eV": -1.7}, "Br 4p": {"electrons_per_atom": 5.2, "centre_eV": -1.63, "lower_mark_eV": -3.3, "upper_mark_eV": -0.5}}, "shares_within_0.3_eV_of_the_valence_band_top_percent": {"Br 4p": 88, "O 2p": 6, "Pa 5f": 3, "Pa 6d": 1, "the rest": 1}, "shares_within_0.3_eV_of_the_conduction_band_bottom_percent": {"Pa 5f": 94, "Br 4p": 3, "Pa 6d": 2, "the rest": 1}, "shares_of_the_highest_filled_state_percent": {"Br 4p": 91, "O 2p": 6, "Pa 5f": 2, "Pa 6d": 1, "the rest": 1}, "shares_of_the_lowest_empty_state_percent": {"Pa 5f": 95, "Pa 6d": 2, "Br 4p": 1, "the rest": 2}}, "ground_state": {"method": "r²SCAN+rVV10", "program": "our DFT code", "energy_above_hull_meV_per_atom": 35, "magnetic_order": "none"}, "notes_on_the_results": {"notes": ["The remaining notes are on the crystal's structure and ground state.", "The crystal's relaxation began in space group P-1 with 9 atoms in the primitive cell, and ended within 0.03 Å of the higher symmetry of space group C2/m."]}, "run_times": {"this_property": ["Our DFT code, r²SCAN+rVV10 single point with density of states (9 atoms, 112 k-points, 1,080-point k-mesh for the density of states): 46 s on 16 vCPUs (Intel Xeon)."]}}